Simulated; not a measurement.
{"formula": "Li2CuBr2Cl", "space_group": "Cmc2_1", "property": "effective masses", "method": {"name": "r²SCAN without spin–orbit coupling or phonons, as the bare bands' conductivity masses, averaged over each edge's carriers at 300 K", "program": "The DFT code and BoltzTraP2 26.3.1", "known_error": "We have no test on bands as narrow as its holes', whose masses depend strongly on the functional, and whose real carriers often hop as small polarons, while in our tests the electrons' masses of 12 semiconductors were 8% off HSE06's."}, "notes": ["A carrier's mass is the harmonic mean over directions.", "The distance to the next band is the least at one k-point, among the states within 0.1 eV of the edge.", "Values are capped at 50 mₑ. A heavier mass is only rough, and the interpolation's noise can make it far too light.", "The remaining notes are on the crystal's structure and ground state.", "r²SCAN binds monovalent Cu in halides too weakly against divalent Cu and the metal, by 0.3 to 0.5 eV for each Cu atom in our tests against measurement. So it makes the real CuCl, CuBr and CuI unstable, and halides with less Cu too stable.", "r²SCAN puts Cu's and Ag's filled d levels too high, so such a compound's gap is typically 1 to 2 eV too narrow, and can close."], "structure": {"cell": {"a": 12.16, "b": 6.915, "c": 6.491}, "sites": [["Li", "8b", 0.1581, 0.1782, 0], ["Cu", "4a", 0, 0.345, 0.4737], ["Br", "8b", 0.1616, 0.1726, 0.6104], ["Cl", "4a", 0, 0.3449, 0.1172]], "relaxed_in": "r²SCAN", "starting_structure": "a calculated one from the Alexandria database"}, "values": {"electron_mass_mₑ": 0.4, "electron_masses_by_direction_mₑ": {"along c": 0.38, "along b": 0.41, "along a": 0.42}, "electron_density_of_states_mass_mₑ": 0.4, "effective_density_of_conduction_states_at_300_K_per_cm3": 6.3e+18, "conduction_bottom_at": "Γ", "distance_to_the_next_conduction_band_eV": 1.86, "hole_mass_mₑ": 8.7, "hole_masses_by_direction_mₑ": {"along c": 3.4, "along b": 26, "along a": "over 50"}, "hole_density_of_states_mass_mₑ": 13, "effective_density_of_valence_states_at_300_K_per_cm3": 1.2e+21, "valence_top_at": "Γ", "distance_to_the_next_valence_band_eV": 0.0}, "ground_state": {"method": "r²SCAN", "program": "dft", "energy_above_hull_meV_per_atom": 40, "magnetic_order": "none"}, "notes_on_the_results": {"notes": ["Holes, whose edge lies at Γ: 3.42 mₑ along c, 25.9 along b and 77 along a, with a harmonic mean of 8.72. Their density-of-states mass, with all bands and valleys, is 13.4 mₑ. At the edge's own wavevector, the next band lies 0.01 eV lower. Among the states within 0.1 eV of the edge, that vertical distance falls to zero."]}, "run_times": {"this_property": ["r²SCAN single point with band energies, 3 runs (12 atoms, 36 k-points): from 12 s (bands at 1 k-point) to 25 s (bands at 42 k-points) on 4 vCPUs (Intel Xeon), summing to 59 s.", "r²SCAN single point with band energies, 4 runs (12 atoms, 36 k-points): from 20 s (bands at 188 k-points) to 29 s (bands at 320 k-points) on 16 vCPUs (Intel Xeon), summing to 96 s.", "BoltzTraP2, band interpolation and Boltzmann transport (12 atoms, 8 bands, 477 irreducible k-points): 15 s on 4 vCPUs (Intel Xeon).", "Together these used 31 vCPU-minutes."]}}